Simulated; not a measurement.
{"formula": "CaZnSi2O6", "space_group": "C2/c", "property": "orbital make-up of the electronic states", "method": {"name": "r²SCAN, with Löwdin's projections of the states", "program": "our DFT code", "known_error": "In our tests on 61 crystals, our DFT code and VASP agreed within 0.05 eV on a centre and 1 point on a share nine times in ten, but another choice of orbitals often changes a share by 10 to 60% of itself, and typically moves a centre by 0.1 eV, or by 0.3 for an early metal's d and 0.7 for a metal's p."}, "notes": ["Our DFT code projects the states on free atoms' orbitals, made orthogonal by Löwdin's method, and our own script averages over energy, so counts and shares are approximate.", "A shell's centre is the mean energy of the middle 80% of its filled states, over all its element's atoms, and its marks are the means around their 10% and 90% points. Its count includes its share of the bonds, so a formally empty shell has one too.", "What a shell has below the lowest energy that is counted, as in the 2s bands of N, O and F, is left out, so its count can be short.", "In our tests against measurement (in arXiv:1505.05245 and arXiv:2007.11150), r²SCAN put the d states of Zn and Cd 1.6 to 3.2 eV too high.", "Energies are from the valence-band top, and states are counted down to −12 eV, or −17 for Zn 3d. A shell may have gaps between its marks, so its centre is a mean and needn't be a level. Weight in a distant band can pull a mark far out, and the centre too.", "The shares of the highest filled and the lowest empty state are means over any states that are degenerate with them. Those within 0.3 eV can differ, since a flatter band nearby can outweigh that state.", "The empty d shell of Ca is projected on for the shares, and not for the counts.", "The d shell of Ca is wide enough to take in part of the neighbours' states, so its weight in the filled states can be too high.", "The remaining notes are on the crystal's structure and ground state.", "A crystal with this formula and space group has been made, but this one began from another, predicted structure, and needn't have the same arrangement of atoms.", "The gap in r²SCAN is typically 20 to 30% too narrow, by our tests."], "caution": "Some of these results are doubtful; see the notes after them.", "structure": {"cell": {"a": 9.942, "b": 9.827, "c": 5.454, "beta": 110.84}, "sites": [["Ca", "4e", 0, 0.1089, 0.25], ["Zn", "4e", 0, 0.7638, 0.25], ["Si", "8f", 0.1952, 0.42, 0.1963], ["O", "8f", 0.1131, 0.2773, 0.1032], ["O", "8f", 0.1299, 0.0896, 0.6872], ["O", "8f", 0.1497, 0.4797, 0.4382]], "relaxed_in": "r²SCAN", "starting_structure": "a calculated one from the Alexandria database"}, "values": {"filled_shells": {"Zn 3d": {"electrons_per_atom": 9.9, "centre_eV": -3.93, "lower_mark_eV": -5.1, "upper_mark_eV": -1.6}, "Si 3p": {"electrons_per_atom": 0.9, "centre_eV": -4.14, "lower_mark_eV": -6.5, "upper_mark_eV": -1.7}, "O 2p": {"electrons_per_atom": 5.3, "centre_eV": -2.36, "lower_mark_eV": -5.7, "upper_mark_eV": -0.3}}, "shares_within_0.3_eV_of_the_valence_band_top_percent": {"O 2p": 88, "Zn 3d": 8, "Ca 3d": 1, "Si 3p": 1, "the rest": 3}, "shares_within_0.3_eV_of_the_conduction_band_bottom_percent": {"O 2p": 6, "Ca 3d": 3, "Si 3p": 1, "Zn 3d": 1, "the rest": 90}, "shares_of_the_highest_filled_state_percent": {"O 2p": 92, "Zn 3d": 6, "the rest": 1}, "shares_of_the_lowest_empty_state_percent": {"O 2p": 4, "Ca 3d": 3, "Si 3p": 1, "Zn 3d": 1, "the rest": 92}}, "ground_state": {"method": "r²SCAN", "program": "our DFT code", "energy_above_hull_meV_per_atom": 33, "magnetic_order": "none"}, "notes_on_the_results": {"notes": ["The rest of the states lies in shells that aren't named, such as most elements' outer s, or in no orbital, as between the atoms. At the conduction-band bottom it is so large that the named shells are a poor description. Most metals' empty p shells aren't projected on, so their neighbours' counts and shares take in part of that weight.", "The remaining notes are on the crystal's structure and ground state.", "Another structure of this formula, a measured one (COD 2014614) in space group C2/c too but with its atoms arranged differently, lies 24 meV per atom below the crystal."]}, "run_times": {"this_property": ["Our DFT code, r²SCAN single point with density of states, 2 runs (20 atoms, 80 k-points, 704-point k-mesh for the density of states): 26 to 28 s each on 16 vCPUs (AMD EPYC).", "Of these, the runs added for the analysis of the shells (methods run: r²SCAN) used 6.9 vCPU-minutes.", "Of these, the runs added for the analysis of the band edges (methods run: r²SCAN) used 7.5 vCPU-minutes.", "A calculation may also rest on runs that weren't added for it."]}}